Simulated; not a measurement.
{"formula": "K2VP2S7", "space_group": "C2/m", "property": "relaxed structure and formation energy", "method": {"name": "r²SCAN+rVV10", "program": "dft"}, "notes": ["A learned potential took the relaxation's first steps, and DFT finished it. No distortion of lower symmetry was looked for, except any that an order of spins or orbitals brings, so the crystal may be unstable against one.", "The hull is built from a list of measured and predicted phases of these elements, in the same method. Most of those were relaxed by a learned potential and then loosely by DFT, which in a few left the potential's cell as it was.", "In our tests the cohesive energies of 22 transition metals missed by 0.4 eV per atom on average, and a compound carries its elements' errors in proportion.", "A label such as P1 counts that element's sites, in the structure's order.", "The formation energy is relative to bcc K, bcc V, black P (measured enthalpies usually start from red P or else from white P, which lies higher) and orthorhombic S₈.", "Our list of phases has no other structure of this formula, so none was compared.", "Without a U, the gap in r²SCAN+rVV10 of a compound with moments on an open d shell can be several times too narrow.", "r²SCAN+rVV10 can choose the wrong magnetic order, or give one to a crystal that really has none."], "structure": {"cell": {"a": 14.213, "b": 10.305, "c": 8.476, "beta": 110.06}, "sites": [["K", "8j", 0.17, 0.219, 0.6645], ["V", "4g", 0, 0.3192, 0], ["P", "4i", 0.0594, 0, 0.9411], ["P", "4i", 0.3923, 0, 0.6859], ["S", "4i", 0.0046, 0, 0.6925], ["S", "4i", 0.2673, 0, 0.4865], ["S", "4i", 0.3704, 0, 0.9195], ["S", "8j", 0.0286, 0.3316, 0.2971], ["S", "8j", 0.1372, 0.1664, 0.0375]], "relaxed_in": "r²SCAN+rVV10", "before_relaxation": {"source": "a guess, made by putting other elements into another crystal's structure, and relaxing or resizing it with learned potentials", "space_group": "C2/m", "cell": {"a": 14.832, "b": 10.385, "c": 8.745, "beta": 109.97}, "sites": [["K", "8j", 0.1665, 0.2262, 0.6692], ["V", "4g", 0, 0.3159, 0], ["P", "4i", 0.0568, 0, 0.9413], ["P", "4i", 0.3931, 0, 0.7023], ["S", "4i", 0.0044, 0, 0.7009], ["S", "4i", 0.2717, 0, 0.5126], ["S", "4i", 0.3763, 0, 0.9285], ["S", "8j", 0.0283, 0.3364, 0.2874], ["S", "8j", 0.1321, 0.1641, 0.0349]]}}, "values": {"formation_energy_eV_per_atom": -0.927, "energy_above_hull_meV_per_atom": 0, "cohesive_energy_eV_per_atom": 3.88, "band_gap_eV": 0.76, "gap_is_direct": false, "least_direct_gap_eV": 0.78, "density_g_per_cm3": 2.37, "volume_Å3_per_atom": 24.3, "magnetic_order": "antiferromagnetic", "kind_of_order_is_decided_in_this_method": true, "net_moment_μB_per_formula_unit": 0.0, "dimensions_of_bonding": 3, "is_polar": false, "nearest_neighbours_Å": {"P–S": 1.98, "V–S": 2.41, "K–S": 3.17}, "neighbours": {"K": "9 S at 3.17 to 3.91 Å [1 more S at 4.22 Å]", "V": "6 S (2 at 2.41, 2 at 2.44 and 2 at 2.54 Å) [VS₆ octahedron, angles 80 to 100°]", "P1": "3 S (1 at 1.98 and 2 at 2.05 Å) and 1 P at 2.24 Å", "P2": "4 S (1 at 1.99, 2 at 2.05 and 1 at 2.11 Å)", "S1": "1 P at 1.98 Å and 4 K (2 at 3.33 and 2 at 3.91 Å)", "S2": "1 P at 1.99 Å and 4 K (2 at 3.27 and 2 at 3.41 Å)", "S3": "1 P at 2.11 Å, 2 V at 2.54 Å and 2 K at 3.70 Å", "S4 and S5": "1 P at 2.05 Å, 1 V at 2.41 to 2.44 Å (P–S–V 91 to 101°) and 2 K at 3.17 to 3.39 Å"}, "shortest_distances_of_other_pairs_Å": {"V–V": 3.73, "K–P": 3.84}, "lowest_mixture_of_other_formulas": [{"formula": "KVP2S7", "space_group": "C2", "share_of_atoms": 0.367, "formation_energy_eV_per_atom": -0.752, "structure_is_from": "the Materials Project"}, {"formula": "K4VP2S9", "space_group": "Pna2_1", "share_of_atoms": 0.267, "formation_energy_eV_per_atom": -1.076, "structure_is_from": "the Materials Project"}, {"formula": "K4P2S6", "space_group": "P2_1/c", "share_of_atoms": 0.2, "formation_energy_eV_per_atom": -1.123, "structure_is_from": "the Materials Project"}, {"formula": "VPS3", "space_group": "C2/m", "share_of_atoms": 0.167, "formation_energy_eV_per_atom": -0.792, "structure_is_from": "the Materials Project"}], "energy_above_that_mixture_meV_per_atom": -8}, "notes_on_the_results": {"notes": ["Through its 6 S, V shares edges with 1 V and 2 P, and corners with 2 P. Through its 3 S, P1 shares corners with 2 V. Through its 4 S, P2 shares edges with 2 V. That count leaves out K.", "The band gap is indirect, from the zone-boundary point k = (1, 0, 0) to Γ. The least direct gap lies at Γ. Here k is in the reciprocal axes of the conventional cell."], "on_the_method": {"known_error": "On compounds with a large volume per atom in our tests, it missed measured formation enthalpies by 0.06 eV per atom and volumes by 1.7% on average. Its competing phases and elements may have used any of our builds. Put on one zero, their energies agreed within 0.13 meV per atom in nine of ten, but about one magnetic run in fifty ended in another state."}}, "run_times": {"relaxation_and_ground_state": ["The learned potential PET-OMat, first guess at the structure, which DFT may not use (24 atoms): 15 s on 4 vCPUs (Intel Xeon).", "r²SCAN+rVV10 single point, 21 runs: from 3 s (24 atoms, 24 k-points, light settings) to 29 s (24 atoms, 75 k-points, spin-polarised) on 16 vCPUs, summing to 5.6 min.", "r²SCAN+rVV10 relaxation, 2 runs (24 atoms, spin-polarised): 28 s (30 k-points, 7 steps) and 31 s (36 k-points, 5 steps) on 16 vCPUs (Intel Xeon).", "r²SCAN+rVV10 single point with band energies, 2 runs (24 atoms, 75 k-points, spin-polarised): 40 s (bands at 20 k-points) and 42 s (bands at 89 k-points) on 16 vCPUs.", "Together these used 2.1 vCPU-hours."]}}